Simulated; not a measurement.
{"formula": "Y3IrO7", "space_group": "P2_1/m", "property": "refractive index and optical absorption", "method": {"name": "r²SCAN by independent particles, moved to HSE06's gap, without excitons, local fields, phonons or spin–orbit coupling", "program": "dft", "known_error": "We have no test on magnets, and in our tests on 54 other crystals with direct gaps over 1.2 eV, it missed the refractive index measured below the gap by 3% on average."}, "notes": ["Spin–orbit coupling, which is left out, may change the gap and this spectrum.", "The onsets share the error of HSE06's gap. In our one test on a magnet of a 4d or 5d metal HSE06's gap was about 2 eV wider than the measured one, and in 44 magnetic insulators of 3d metals it missed by 0.7 eV on average.", "The remaining notes are on the crystal's structure and ground state.", "The magnetic orders were compared without spin–orbit coupling, which is strong on Ir, and can change which is lowest.", "r²SCAN can choose the wrong magnetic order, or give one to a crystal that really has none."], "caution": "Some of these results are doubtful; see the notes after them.", "values": {"refractive_index_at_long_wavelengths": 2.35, "electronic_permittivity": 5.52, "refractive_index_at_589_nm": 2.33, "refractive_index_at_589_nm_by_polarisation": {"along b": 1.84, "at 8° from c": 2.33, "nearly perpendicular to the bc plane": 2.74}, "birefringence_at_long_wavelengths": 0.203, "birefringence_at_589_nm": 0.901, "abbe_number": null, "onset_of_direct_absorption_at_1_per_μm_eV": 1.77, "onset_above_band_gap_eV": 0.03, "onset_of_direct_absorption_at_10_per_μm_eV": 1.83, "direct_absorption_at_589_nm_per_μm": 8.1, "efficiency_of_an_ideal_solar_cell_0.5_μm_thick_by_direct_absorption_percent": 26.6}, "structure": {"cell": {"a": 6.305, "b": 7.321, "c": 6.463, "beta": 109.98}, "sites": [["Y", "2a", 0, 0, 0], ["Y", "2e", 0.0707, 0.25, 0.5175], ["Y", "2e", 0.5177, 0.25, 0.0635], ["Ir", "2d", 0.5, 0, 0.5], ["O", "2e", 0.1475, 0.25, 0.8776], ["O", "2e", 0.4071, 0.25, 0.3964], ["O", "2e", 0.8949, 0.25, 0.1604], ["O", "4f", 0.189, 0.5393, 0.4566], ["O", "4f", 0.4226, 0.5352, 0.1747]], "relaxed_in": "r²SCAN", "starting_structure": "a guess, made by putting other elements into another crystal's structure, and relaxing or resizing it with learned potentials"}, "ground_state": {"method": "r²SCAN", "program": "dft", "energy_above_hull_meV_per_atom": 11, "magnetic_order": "antiferromagnetic"}, "notes_on_the_results": {"notes": ["Every transition is moved up by 1.26 eV, which makes the least direct gap 1.77 eV, as in HSE06. The band gap in HSE06 is 1.74 eV, and without phonons nothing is absorbed between the two.", "The transition across r²SCAN's least direct gap is weak: its Kane energy 2|p|²/m is 0.03 eV, as a mean over polarisations. The first transition at that point whose mean Kane energy is 1 eV or more lies 2.84 eV higher. But absorption is strong just above that gap, so the transition across the least direct gap doesn't describe the edge.", "Some polarisation reaches 1 per μm at 1.77 eV, and at 1.96 eV all of them do, a spread of 0.19 eV.", "Up to 9 eV, the mean ε₂, smoothed, has peaks of 2.9 at 1.9 eV, 3.1 at 2.6 eV and 3.5 at 3.9 eV.", "Light of 589 nm lies above the direct gap, so the index there is the real part of a complex one, which we haven't tested and which can change fast with the wavelength. The mean index rises by 0.2229 from 656 to 486 nm, for an Abbe number of 6.0, which doesn't count, since the crystal absorbs at or near those wavelengths.", "Sunlight (AM1.5G) offers 21.4 mA/cm² above the band gap of 1.74 eV, of which a film 500 nm thick on a mirror, with no reflection at its front, absorbs 20.1. With only the radiative loss of a perfect absorber with that gap, a film's efficiency would be 26.6%. That is as uncertain as the absorption near the edge.", "The shift exceeds the gap that it corrects, so the strength of the absorption near the edge is uncertain. Where that absorption is strong, the index is uncertain too, even at long wavelengths. In a magnet one shift for all transitions is crude, and those within an ion's own shell, which colour many such crystals, are missing. If p, d or f levels of Ir form a band edge, spin–orbit coupling mixes them, which can brighten a weak or forbidden transition, though not one that parity forbids, and can shrink the spread between polarisations.", "HSE06 can hold up moments and open a false gap in a compound of a 4d or 5d metal that is really a metal, as many ruthenates and molybdates are.", "The remaining notes are on the crystal's structure and ground state.", "The crystal's relaxation began in space group Cmcm with 22 atoms in the primitive cell, and didn't keep that symmetry.", "The crystal lies 11 meV per atom above another structure of this formula, one from Alexandria in space group Cmcm.", "Against the structure on which the magnetic orders were first compared, the lowest one's relaxation strains the crystal by up to 1.5% and shifts atoms by up to 0.12 Å.", "Without a U, the gap in r²SCAN of a compound with moments on an open d shell can be several times too narrow.", "By the formula's charges, its Ir has four 5d electrons, and in an octahedron spin–orbit coupling usually leaves such an ion with no moment (J = 0). So the real crystal may well have no moments on Ir, and no order of them. In our tests K₂OsBr₆ and Ba₂YIrO₆ kept their moments even with the coupling, though both are really non-magnetic (Warzanowski et al., doi:10.1103/PhysRevB.108.125120, 2023; and Hammerath et al., arXiv:1707.06027, 2017)."]}, "run_times": {"this_property": ["HSE06 single point with band energies (44 atoms, 18 k-points, bands at 5 k-points, spin-polarised): 6.2 min on 32 vCPUs (AMD EPYC).", "r²SCAN single point with independent-particle optics, 2 runs (44 atoms, 75 k-points, spin-polarised): 36 s (1 k-point for the optics, 135 empty bands) and 56 min (204 empty bands) on 16 vCPUs.", "Together these used 18 vCPU-hours."]}}